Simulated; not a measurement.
{"what": "The passage of one Xe atom from the gas through monolayer h-BN with a ten-atom hole (two fused rings) whose 8 rim atoms each carry one H.", "series": ["Gases through monolayer h-BN with a ten-atom hole (two fused rings) whose 8 rim atoms each carry one H (the gas changes)", "Xe through openings in monolayer h-BN (the opening changes)", "Xe through sheets with a ten-atom hole (two fused rings) whose 8 rim atoms each carry one H (the sheet changes)"], "method": "Plane-wave PAW DFT in VASP 6.6.1, with Gaussian smearing of 0.01 eV, and a correction of the energy for the cell's dipole. Structures, and every value that names no other method, are from r²SCAN+rVV10 on Γ alone, at its own lattice constant. Structures, paths and vibrations are on quicker settings (450 eV, coarser grids and softer datasets), and the values under energies are single points at 500 eV. At each minimum and top the next lower total moment was tried too. So was the next higher, if the free guest and the empty sheet have that much, if moments were opposed, or if the gap for turning a spin was under 1.2 eV. Where a low-lying state had two or more unpaired electrons on separate atoms, one start with those opposed was tried as well. The values of HSE06+D3(BJ), rev-vdW-DF2, RPBE+D3(0) are single points at those structures, from r²SCAN+rVV10's lowest spin state and any of another total within 0.4 eV, and not their own minima or saddles. D3 is added by the library dftd3, with no three-body term. The periodic cell is neutral, with one guest, and the sheet free-standing, with no substrate or field. Spin is collinear, with no spin–orbit coupling. Energies are static, with no zero-point or thermal terms, except where they say so.", "search": "The learned potential PET-MAD-S 1.6 proposed the structures. It relaxed the gas from 36 random places and turns within the sheet, each at a fixed height and within 3.3 Å of the defect's middle, and from ten above it. From 1 of the lowest of those in which the gas and the sheet stayed whole, it pulled the gas out to both sides, which gave 1 whole way through. r²SCAN+rVV10 followed the lowest from end to end, by our own optimiser: each image was relaxed across the path, with a spring to its proposed place, and the saddles of any highest humps were then converged with no spring. A saddle's order was tested only in the gas's own vibrations. Minima were relaxed in r²SCAN+rVV10 with every atom free and the cell fixed. No way was tried on which the gas comes out in pieces or changes atoms with the sheet, and reactions weren't searched for, so a lower route or minimum may exist.", "lab_check": "This kind missed four of its five marks against measurements, in r²SCAN+rVV10, one of them only for want of two rates. The barriers out of bilayer silica's cage for Ar, Kr and Xe are 1% under, 11% over and 22% over those that we infer from release temperatures on Ru (Zhong et al., Adv. Funct. Mater. 29, 1806583), so their rise from Ar to Xe is 57% too steep. Ten wells on graphene are 19% deeper in all than values scaled from graphite's, and neon's twice as deep. Three wells' heights are within 4%. Of twelve measured limits on rates through perfect sheets, ten are met, and for two we have no rate. We found no measured barrier for a known vacancy, boundary or hole, so those are unchecked.", "known_errors": "The search can miss a lower path or minimum. Eight random cases were searched again, harder and from another seed: seven gave the same within 2 meV, and one a top 16% higher. In cells 1.8 times as large, three cases on graphene and h-BN had tops and wells within 7%. The other functionals are at the main one's lattice constant, so part of their spread is strain. In graphene and h-BN, RPBE gains about 0.8 eV for each Å by which the sheet's bonds lengthen in all, which can be most of a low barrier, and rev-vdW-DF2 a third of that. On the chalcogenides that turns the relaxations' noise into up to 0.01 eV, or all of helium's well. ", "definitions": "Energies count from the free, relaxed gas and the empty sheet, unless they say otherwise. The path runs from above the sheet to below it. A height is that of the gas's centre of mass over the sheet's middle plane, as that lies about the opening. A well is a minimum in which the gas is whole, and none of its atoms lies within 1.2 times their covalent radii's sum of one of the sheet's. A minimum that fails that test counts as bonded, but for a noble gas's. The energy that is simply called the well's is that of the lowest before the path's first hump, or where the faces are alike or, as here, a flat sheet buckles by under 0.3 Å, of any deeper one after its last, whose mirror image would come first. One within the opening is any between the first and last humps, and can lie outside the sheet. The contacts are the shortest, and the tightest for the atoms' covalent radii, and needn't be whole shells. An element's widening is the mean move, away from the gas and within the sheet's plane, of its atom that is nearest to the gas and any up to 0.3 Å further.", "empty_sheet": {"cell": "B43N43H8", "lattice_constant_A": 2.498, "faces_are_alike": false, "widest_straight_channel_radius_to_the_nuclei_A": 2.17, "buckling_A": 0.24, "cell_moment_muB": 0, "gap_between_the_cells_levels_at_Γ_eV": {"r²SCAN+rVV10": 4.91, "HSE06+D3(BJ)": 5.62}, "about": "This is the lowest form that was found from starts near the plain cut. One whose atoms have hopped to other sites could be lower.", "largest_move_as_the_opening_relaxed_A": 0.45}, "free_gas": {"moment_muB": 0}, "energies": {"top_over_the_free_gas_eV": {"r²SCAN+rVV10": 0.6, "HSE06+D3(BJ)": 0.68, "rev-vdW-DF2": 0.47, "RPBE+D3(0)": 0.26}, "well_over_the_free_gas_eV": {"r²SCAN+rVV10": -0.159, "HSE06+D3(BJ)": -0.191, "rev-vdW-DF2": -0.147, "RPBE+D3(0)": -0.148}, "well_after_the_top_over_the_free_gas_eV": {"r²SCAN+rVV10": -0.158, "HSE06+D3(BJ)": -0.168, "rev-vdW-DF2": -0.167, "RPBE+D3(0)": -0.197}, "top_over_the_well_eV": {"r²SCAN+rVV10": 0.76, "HSE06+D3(BJ)": 0.87, "rev-vdW-DF2": 0.62, "RPBE+D3(0)": 0.41}}, "agreement": {"top_over_the_free_gas": "The 4 functionals span 0.42 eV (70% of r²SCAN+rVV10's value), and agree on the sign.", "well_over_the_free_gas": "The 4 functionals span 0.044 eV (28% of r²SCAN+rVV10's value), and agree on the sign.", "note": "At the top the sheet's bonds are 0.63 Å longer in all than when it is empty. By a fit across our cases, that alone lowers RPBE+D3(0)'s value by about 0.5 eV, as the sheet isn't at its own lattice constant, so the spread here isn't that of the fully relaxed methods."}, "the_gas's_vibrations_per_cm": {"about": "Harmonic, with the sheet held still, and negative where imaginary. Those under about 100 are within the noise.", "at_the_top": [71, 93], "along_the_path": 12}, "what_zero_point_energy_would_add_to_the_top_eV": 0.01, "rates": {"about": "Passages a second through one opening, from the gas at 1 bar, by harmonic transition-state theory with no tunnelling: the prefactor times exp(−top/kT). The prefactor has the ideal gas's free energy, and its vibrations and zero-point energy, free and at the top, with the sheet held still and soft or imaginary modes taken as at least 50 cm⁻¹. It counts one saddle, however many alike there are, and assumes that the opening is empty, so it's rough, by a factor of ten or more. A method whose rate would exceed that at which the gas arrives at the channel is left out.", "at_25_C": {"the_gas's_entropy_J_per_mol_K": 170, "log10_of_arrivals_per_s": 8.3, "log10_of_the_prefactor_per_s": 5.8, "log10_of_the_rate_per_s": {"r²SCAN+rVV10": -4.3, "HSE06+D3(BJ)": -5.7, "rev-vdW-DF2": -2.1, "RPBE+D3(0)": 1.4}, "spread_in_decades": 7.1}, "at_400_C": {"the_gas's_entropy_J_per_mol_K": 187, "log10_of_arrivals_per_s": 8.1, "log10_of_the_prefactor_per_s": 6.0, "log10_of_the_rate_per_s": {"r²SCAN+rVV10": 1.5, "HSE06+D3(BJ)": 0.9, "rev-vdW-DF2": 2.5, "RPBE+D3(0)": 4.1}, "spread_in_decades": 3.1}}, "well_before_the_top": {"height_A": 2.59, "from_the_axis_A": 0.41, "closest_contacts_A": ["Xe to H 3.41", "Xe to H 3.42", "Xe to H 3.52", "Xe to H 3.52", "Xe to N 3.94", "Xe to N 3.95"], "bader_charge_e": 0.01, "largest_move_of_a_sheet_atom_A": 0.2, "cell_moment_muB": 0, "gap_between_the_cells_levels_at_Γ_eV": {"r²SCAN+rVV10": 4.91, "HSE06+D3(BJ)": 5.63}}, "well_after_the_top": {"height_A": -2.47, "from_the_axis_A": 0.29, "closest_contacts_A": ["Xe to H 3.26", "Xe to H 3.27", "Xe to H 3.53", "Xe to H 3.53", "Xe to B 4.07", "Xe to B 4.08"], "bader_charge_e": 0.01, "largest_move_of_a_sheet_atom_A": 0.51, "cell_moment_muB": 0, "gap_between_the_cells_levels_at_Γ_eV": {"r²SCAN+rVV10": 4.91, "HSE06+D3(BJ)": 5.63}}, "top_of_the_path": {"height_A": 0.2, "from_the_axis_A": 0.11, "closest_contacts_A": ["Xe to H 2.75", "Xe to H 2.75", "Xe to H 2.88", "Xe to H 2.88", "Xe to H 2.97", "Xe to H 2.97"], "bader_charge_e": 0.03, "widening_A": {"H": 0.15}, "largest_move_of_a_sheet_atom_A": 1.7, "cell_moment_muB": 0, "gap_between_the_cells_levels_at_Γ_eV": {"r²SCAN+rVV10": 4.86, "HSE06+D3(BJ)": 5.58}, "energy_of_deforming_the_sheet_alone_eV": 0.44}, "path": {"about": "In r²SCAN+rVV10 on the quicker settings, with the smearing's entropy. Here energies count from the first image, in which the gas is already near the sheet, at about -0.12 eV from the free gas. The images include the saddles that were climbed. The others are only roughly relaxed, on springs, and can lie a few per cent over those. Of two humps that mirror each other only one was climbed.", "images_height_A": [3.14, 2.61, 2.09, 1.64, 1.16, 0.71, 0.2, -0.21, -0.68, -1.18, -1.68, -2.14, -2.64, -3.17], "images_eV": [0.0, -0.03, 0.01, 0.16, 0.4, 0.6, 0.68, 0.62, 0.45, 0.23, 0.05, -0.02, -0.03, 0.0], "saddles": [{"height_A": 0.2, "eV": 0.68}]}, "structures": {"about": "Cartesian positions in Å, from r²SCAN+rVV10, of the guest and then of 30 of the sheet's atoms about its way.", "cell": [[14.99, 8.654, 0.0], [-14.99, 8.654, 0.0], [0.0, 0.0, 14.0]], "empty": ["B 3.13 -1.81 -0.07", "N 4.38 -2.53 -0.04", "N 3.16 -0.39 -0.11", "B 4.37 0.36 -0.10", "N -3.14 1.81 0.05", "B -1.90 2.53 0.03", "N -1.88 3.96 0.00", "B -0.63 4.69 -0.02", "N 0.62 4.03 -0.05", "B 3.15 2.55 -0.13", "N 4.37 1.81 -0.11", "N 3.13 3.97 -0.09", "B -3.13 -3.97 0.08", "N -1.87 -4.70 0.07", "B -0.63 -4.00 0.05", "N 0.62 -4.69 0.02", "B 1.87 -3.96 -0.01", "N 1.91 -2.54 -0.06", "B -4.38 -1.80 0.08", "N -3.18 -2.55 0.11", "N -4.37 -0.35 0.08", "B -3.14 0.38 0.07", "H -0.63 -2.80 0.07", "H -2.31 -2.05 0.13", "H -2.08 -0.18 0.08", "H -0.88 1.89 0.03", "H 0.62 3.02 -0.07", "H 2.11 1.95 -0.18", "H 2.29 0.12 -0.13", "H 1.04 -2.04 -0.07"], "well_before_the_top": ["Xe 0.37 -0.19 2.52", "B 3.14 -1.81 -0.21", "N 4.38 -2.53 -0.13", "N 3.17 -0.39 -0.24", "B 4.37 0.36 -0.14", "N -3.14 1.81 0.03", "B -1.90 2.53 0.02", "N -1.88 3.96 0.05", "B -0.63 4.69 0.05", "N 0.62 4.03 0.05", "B 3.15 2.54 -0.07", "N 4.37 1.81 -0.09", "N 3.13 3.97 -0.01", "B -3.13 -3.97 0.06", "N -1.87 -4.69 0.03", "B -0.63 -4.00 -0.04", "N 0.62 -4.69 -0.07", "B 1.87 -3.96 -0.14", "N 1.92 -2.55 -0.24", "B -4.38 -1.80 0.08", "N -3.17 -2.55 0.09", "N -4.37 -0.35 0.06", "B -3.14 0.38 0.03", "H -0.63 -2.80 -0.06", "H -2.30 -2.05 0.09", "H -2.08 -0.18 -0.01", "H -0.89 1.89 -0.02", "H 0.62 3.02 0.05", "H 2.11 1.95 -0.11", "H 2.29 0.12 -0.28", "H 1.05 -2.04 -0.27"], "well_after_the_top": ["Xe -0.25 0.14 -2.45", "B 3.14 -1.81 -0.34", "N 4.39 -2.53 -0.25", "N 3.17 -0.39 -0.36", "B 4.37 0.36 -0.25", "N -3.14 1.82 0.36", "B -1.91 2.54 0.40", "N -1.88 3.96 0.26", "B -0.63 4.69 0.18", "N 0.62 4.02 0.15", "B 3.15 2.54 -0.13", "N 4.37 1.81 -0.18", "N 3.13 3.97 -0.03", "B -3.13 -3.97 0.05", "N -1.87 -4.69 -0.04", "B -0.63 -4.00 -0.14", "N 0.62 -4.69 -0.20", "B 1.87 -3.97 -0.26", "N 1.92 -2.55 -0.37", "B -4.38 -1.80 0.19", "N -3.17 -2.55 0.15", "N -4.37 -0.35 0.27", "B -3.15 0.38 0.40", "H -0.63 -2.80 -0.19", "H -2.30 -2.05 0.18", "H -2.10 -0.18 0.54", "H -0.90 1.91 0.53", "H 0.62 3.02 0.18", "H 2.11 1.95 -0.17", "H 2.30 0.11 -0.40", "H 1.05 -2.05 -0.41"], "top_of_the_path": ["Xe 0.09 -0.05 0.23", "B 3.20 -1.85 -0.92", "N 4.42 -2.55 -0.60", "N 3.26 -0.42 -1.04", "B 4.41 0.35 -0.68", "N -3.23 1.86 0.98", "B -2.01 2.63 1.15", "N -1.91 3.99 0.68", "B -0.64 4.69 0.48", "N 0.62 4.01 0.39", "B 3.15 2.54 -0.39", "N 4.38 1.81 -0.49", "N 3.12 3.94 -0.09", "B -3.11 -3.95 0.12", "N -1.85 -4.67 -0.09", "B -0.62 -4.00 -0.39", "N 0.63 -4.70 -0.50", "B 1.90 -4.00 -0.68", "N 1.99 -2.62 -1.04", "B -4.38 -1.79 0.47", "N -3.16 -2.54 0.38", "N -4.41 -0.34 0.68", "B -3.28 0.43 1.15", "H -0.65 -2.82 -0.56", "H -2.29 -2.04 0.46", "H -2.38 -0.13 1.70", "H -1.08 2.13 1.70", "H 0.62 3.00 0.46", "H 2.12 1.97 -0.56", "H 2.41 0.09 -1.24", "H 1.13 -2.14 -1.24"]}, "run_times": ["r²SCAN+rVV10 relaxations of the perfect sheet's unit in VASP, at eight lattice constants (2 atoms): 412 s on 8 vCPUs (AMD EPYC).", "starting structures, relaxed by the learned potential PET-MAD-S 1.6, 2 runs (94 atoms): 77 to 302 s each on 4 vCPUs (AMD EPYC, Intel Xeon).", "r²SCAN+rVV10 relaxation in VASP, with any trials of other spin states, 9 runs (94 to 95 atoms): 537 to 3,980 s each on 16 vCPUs (AMD EPYC, Intel Xeon).", "a search for resting places and paths, by the learned potential PET-MAD-S 1.6 (95 atoms): 293 s on 8 vCPUs (Intel Xeon).", "r²SCAN+rVV10 relaxation of one image across its path, in VASP, 14 runs (95 atoms): 307 to 574 s each on 16 vCPUs (AMD EPYC, Intel Xeon).", "r²SCAN+rVV10 search for a saddle in VASP, with the guest's vibrations and any trials of other spin states there (95 atoms): 1,194 s on 16 vCPUs (AMD EPYC).", "single points in VASP, with any trials of other spin states, by r²SCAN+rVV10, rev-vdW-DF2, RPBE+D3(0), 4 runs (94 to 95 atoms): 822 to 1,155 s each on 16 vCPUs (AMD EPYC).", "single points in VASP, with any trials of other spin states, by r²SCAN+rVV10, HSE06+D3(BJ), 4 runs (94 to 95 atoms): 549 to 910 s each on 32 vCPUs (AMD EPYC, Intel Xeon).", "single points in VASP, with any trials of other spin states, by r²SCAN+rVV10 (94 atoms): 316 s on 16 vCPUs (Intel Xeon).", "single points in VASP, with any trials of other spin states, by r²SCAN+rVV10, rev-vdW-DF2, RPBE+D3(0) (1 atoms): 171 s on 8 vCPUs (AMD EPYC).", "single points in VASP, with any trials of other spin states, by r²SCAN+rVV10, HSE06+D3(BJ) (1 atoms): 124 s on 8 vCPUs (AMD EPYC).", "single points in VASP, with any trials of other spin states, by r²SCAN+rVV10 (1 atoms): 55 s on 8 vCPUs (AMD EPYC)."]}